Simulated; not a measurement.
{"material": "P4/mmm CuAu(001) on Im-3 IrAs₃(100)", "family": "metals on semiconductors and insulators", "design": {"substrate": "IrAs3", "film": "CuAu", "fit": 1}, "method": "One abrupt interface between two stoichiometric slabs in vacuum, at 0 K, with the film strained to the substrate. Indices are on the axes of each space group's standard setting. Each crystal was relaxed beforehand in r²SCAN+rVV10 in VASP. The learned potential PET-MAD ranked its faces and endings, and with D3 chose the arrangement, and but for magnetic metals and some other magnets set the film's thinning and inner displacements and each slab's far face, which DFT holds as they are. r²SCAN+rVV10 in our DFT code (PAW, 480 eV, dipole correction) relaxed up to 6 Å on each side of the interface, and the same atoms of each slab alone, for up to three pairs of endings. The values are those of the pair with the highest work of separation less the cost of its two cuts, which is the potential's less what the bare slabs gain in DFT. Band edges are those of the unstrained bulk crystals in HSE06, plus any spin–orbit shift from r²SCAN in VASP, lined up by the atoms' potentials in each slab's middle, and followed to the interface along any field there.", "check_against_measurements": {"summary": "The barriers were compared with published measurements on 249 pairs, whatever face was measured and with a pair's two barriers related by its measured gap, and were 0.45 eV off for electrons and 0.53 for holes (root mean square), with the largest misses on wide gaps. Their differences between two substrates under one metal beat predicting none, though for electrons only narrowly without the gaps of over 5 eV, but those between two metals on one substrate didn't: they were 0.44 eV off against 0.38, though 70% of those measured at 0.2 eV or more had the right sign. The works were compared with those of 62 pairs, mostly from liquid drops on ceramics or glass and then raised by 28% (the median by which the solid metals' calculated surface energies exceed their liquids' measured surface tensions), and were 0.76 J/m² too high on average, most of all on nitrides, SiC and diamond, and their differences were worse than predicting none (1.04 against 0.54 J/m²). The dipole is unchecked. Where two metals' barriers were calculated to differ by 0.65 eV or more, the measured difference was typically a third of that, so a ranking of metals is the calculation's, and may not hold in real contacts. The 25 electron barriers that were calculated at 0.6 eV or less, with 1.5 eV or more for holes, were 0.5 eV too low on average. About a fifth of the library was added after this comparison: most of its magnets, ordered alloys and semimetals, every crystal of over 24 atoms, and those with Pr, Nd or a noble gas. Eleven electron barriers with those metals, seven of them Cr's, were then 0.77 eV off, or 0.43 without Cr on BN, which was 2.2 eV too low. Three more were stopped unfinished.", "properties": {"electron barrier": {"bar": "missed, with an error in a change of substrate of 0.63 eV, against a bar of 0.40 and 1.31 for predicting no change", "least_change_taken_as_resolved": "0.65 eV"}, "hole barrier": {"bar": "missed, with an error in a change of substrate of 0.80 eV, against a bar of 0.40 and 1.71 for predicting no change", "least_change_taken_as_resolved": "0.8 eV"}}, "failed": {"a barrier's change between two metals on one substrate": "an error of 0.44 eV, against a bar of 0.40 and 0.38 for predicting no change", "work of separation": "an error in a change of 1.04 J/m², against a bar of 0.45 and 0.54 for predicting no change"}}, "warnings": ["Nothing tests how far the two crystals would react in time, or whether this interface could be grown. Other faces, endings or oxygen contents can give very different values."], "caution": "Some of these results are doubtful; see the notes after them.", "substrate": {"formula": "IrAs3", "space_group": "Im-3", "face": "(100)", "cells_in_the_ending": 1, "outer_planes_before_relaxing": "As₂, As₄ at 1.3 Å, Ir₄ at 2.1 Å, As₄ at 3.0 Å (the cut goes through a plane of As₄, and leaves it partly filled, with As₂)", "on_the_relaxed_bare_face": "each element's outermost atom lies at a depth of 0.0 Å for As and 1.6 Å for Ir", "hse06_gap_eV": 0.73, "r2scan_rvv10_gap_without_spin_orbit_coupling_eV": 0.4, "spin_orbit_coupling_included": true, "bare_ionisation_energy_eV": 4.76, "bare_electron_affinity_eV": 4.03}, "film": {"formula": "CuAu", "space_group": "P4/mmm", "face": "(001)", "cells_in_the_ending": 1, "outer_planes_before_relaxing": "Cu, Au at 1.7 Å", "on_the_relaxed_bare_face": "each element's outermost atom lies at a depth of 0.0 Å for Cu and 1.4 Å for Au", "note": "The lattice lengths are the unstrained crystal's, and the bare levels the strained film's.", "bare_work_function_eV": 4.37}, "fit": "9 cells of CuAu(001) on 1 of IrAs₃(100), with [010] along [001], in 72.1 Å² and 168 atoms; the film is strained by −2.3% and −2.3% in the plane and +4.6% along its normal", "values": {"electron_barrier_eV": 1.04, "hole_barrier_eV": -0.31, "work_of_separation_J_per_m2": 2.6, "shortest_distance_across_A": 2.35, "interface_dipole_eV": -0.7}, "standard_errors": {"electron_barrier_eV": 0.31, "hole_barrier_eV": 0.31, "interface_dipole_eV": 0.31}, "definitions": {"electron_barrier_eV": "The substrate's conduction edge less the Fermi level.", "hole_barrier_eV": "The Fermi level less the substrate's valence edge.", "work_of_separation_J_per_m2": "The energy to part the interface into two relaxed slabs, with the film still strained.", "shortest_distance_across_A": "The shortest distance between an atom of the substrate and one of the film.", "interface_dipole_eV": "How far joining raises the film's levels against the substrate's, from where a common vacuum level puts them.", "standard_errors": "Rough allowances for tied endings, a field in a slab, charge in r²SCAN's bands or a semimetal's gap on the k-mesh. They aren't statistical, and leave out the method's own error."}, "search": ["the learned potential PET-MAD, with D3's dispersion, relaxed 32 placings of 2 pairs of endings, and has a work of separation of 2.79 J/m² for this one", "IrAs₃ ends, before relaxing and in one cell of its face, in As₂, As₄ at 1.3 Å, Ir₄ at 2.1 Å, As₄ at 3.0 Å (the cut goes through a plane of As₄, and leaves it partly filled, with As₂)", "CuAu ends, before relaxing and in one cell of its face, in Cu, Au at 1.7 Å"], "other_endings": ["in the same DFT with CuAu ending in Au, Cu at 1.7 Å, which ranks 1.21 J/m² behind: electron barrier 0.95 eV, hole barrier −0.22 eV, dipole +0.00 eV and work of separation 1.40 J/m², with a bare work function of 4.98 eV for CuAu and Au–As nearest across (its joined cell's furthest atom, of As, moved 1.39 Å; less sure, for charge in r²SCAN's own bands, a negative barrier, states deep in a bare slab's gap, a rearranged joined cell and a rearranged bare slab)"], "bonding": "shortest distance across 2.35 Å (Cu–As, the film's atom first); contacts within 1.17 times their covalent radii and 0.7 Å of both atoms' shortest: Cu–As 26.3 per nm² at 2.35–2.91 Å, Cu–Ir 9.7 per nm² at 2.61–3.04 Å, Au–As 2.8 per nm² at 2.79–2.81 Å", "structure": {"cell_A": [[8.492, 0.0, 0.0], [0.0, 8.492, 0.0], [0.0, 0.0, 51.84]], "symbols": "As As As As As As Ir Ir Ir Ir As As As As As As As As As As As As Ir Ir Ir Ir As As As As As As As As As As As As Ir Ir Ir Ir As As As As As As As As As As As As Ir Ir Ir Ir As As As As As As As As As As As As Ir Ir Ir Ir As As As As As As As As As As As As Ir Ir Ir Ir As As As As As As Au Cu Au Cu Au Cu Au Cu Au Cu Au Cu Au Cu Au Cu Au Cu Au Cu Au Cu Au Cu Au Cu Au Cu Au Cu Au Cu Au Cu Au Cu Au Cu Au Cu Au Cu Au Cu Au Cu Au Cu Au Cu Au Cu Au Cu Au Cu Au Cu Au Cu Au Cu Au Cu Au Cu Au Cu Au Cu Au Cu", "substrate_atoms": 96, "positions_from_the_learned_potential_A": [[7.37, 2.92, 6.65], [1.12, 2.93, 6.65], [3.05, 8.48, 8.01], [5.44, 8.48, 8.0], [4.24, 5.4, 8.3], [4.24, 3.11, 8.39], [2.17, 6.41, 8.9], [6.36, 2.11, 8.79], [6.32, 6.41, 8.9], [2.13, 2.11, 8.79], [8.49, 7.28, 9.61], [8.49, 1.24, 9.61], [1.26, 4.26, 9.62], [7.23, 4.26, 9.62], [3.0, 7.23, 10.93], [5.48, 1.28, 10.92], [5.49, 7.22, 10.93], [3.01, 1.28, 10.92], [7.21, 4.24, 12.11], [1.28, 4.24, 12.11], [0.0, 1.23, 12.19], [0.0, 7.26, 12.19], [6.37, 2.12, 13.02], [2.12, 6.37, 13.02], [2.12, 2.12, 13.02], [6.37, 6.37, 13.02], [4.25, 3.01, 13.85], [4.25, 5.48, 13.85], [5.54, 0.0, 13.91], [2.95, 0.0, 13.91], [7.26, 2.95, 15.14], [1.23, 5.54, 15.14], [1.23, 2.95, 15.14], [7.26, 5.54, 15.14], [2.95, 0.0, 16.38], [5.54, 0.0, 16.38], [4.25, 5.48, 16.44], [4.25, 3.01, 16.44], [2.12, 6.37, 17.27], [6.37, 2.12, 17.27], [6.37, 6.37, 17.27], [2.12, 2.12, 17.27], [0.0, 7.26, 18.1], [0.0, 1.23, 18.1], [1.29, 4.25, 18.16], [7.2, 4.25, 18.16], [3.01, 7.2, 19.39], [5.48, 1.29, 19.39], [5.48, 7.2, 19.39], [3.01, 1.29, 19.39], [7.2, 4.25, 20.62], [1.29, 4.25, 20.62], [0.0, 1.23, 20.68], [0.0, 7.26, 20.68], [6.37, 2.12, 21.51], [2.12, 6.37, 21.51], [2.12, 2.12, 21.51], [6.37, 6.37, 21.51], [4.25, 3.01, 22.34], [4.25, 5.48, 22.34], [5.54, 0.0, 22.4], [2.95, 8.49, 22.4], [7.26, 2.95, 23.64], [1.23, 5.54, 23.64], [1.23, 2.95, 23.64], [7.26, 5.54, 23.64], [2.95, 0.0, 24.87], [5.54, 0.0, 24.87], [4.25, 5.48, 24.93], [4.25, 3.01, 24.93], [2.12, 6.37, 25.76], [6.37, 2.12, 25.76], [6.37, 6.37, 25.76], [2.12, 2.12, 25.76], [8.49, 7.26, 26.57], [0.0, 1.22, 26.55], [1.29, 4.25, 26.63], [7.21, 4.24, 26.62], [3.0, 7.21, 27.89], [5.49, 1.29, 27.88], [5.47, 7.2, 27.88], [3.01, 1.3, 27.89], [7.2, 4.22, 29.08], [1.28, 4.23, 29.1], [0.01, 1.21, 29.11], [8.48, 7.25, 29.13], [6.4, 2.09, 29.95], [2.07, 6.38, 29.99], [2.1, 2.1, 29.96], [6.39, 6.36, 29.96], [4.24, 3.06, 30.67], [4.24, 5.49, 30.71], [5.65, 8.47, 31.0], [2.73, 0.02, 31.06], [1.39, 5.05, 32.03], [7.33, 5.14, 32.0], [5.4, 3.01, 45.19], [3.98, 4.43, 43.47], [5.4, 3.02, 41.68], [3.98, 4.43, 39.89], [5.4, 3.02, 38.1], [3.92, 4.49, 36.33], [5.38, 3.03, 34.75], [4.02, 4.37, 32.83], [8.23, 3.01, 45.19], [6.81, 4.43, 43.47], [8.23, 3.02, 41.68], [6.81, 4.43, 39.89], [8.23, 3.02, 38.1], [6.88, 4.45, 36.3], [8.2, 2.97, 34.37], [6.18, 3.07, 32.36], [2.57, 3.01, 45.19], [1.15, 4.43, 43.47], [2.57, 3.02, 41.68], [1.15, 4.43, 39.89], [2.57, 3.02, 38.1], [1.11, 4.43, 36.27], [2.52, 3.02, 34.57], [0.06, 3.09, 31.43], [5.4, 0.18, 45.19], [3.98, 1.6, 43.47], [5.4, 0.19, 41.68], [3.98, 1.6, 39.89], [5.4, 0.18, 38.1], [3.95, 1.57, 36.35], [5.45, 0.23, 34.58], [4.03, 1.71, 32.79], [8.23, 0.18, 45.19], [6.81, 1.6, 43.47], [8.23, 0.19, 41.68], [6.81, 1.6, 39.89], [8.23, 0.18, 38.1], [6.89, 1.59, 36.32], [8.28, 0.19, 34.5], [7.53, 1.03, 32.18], [2.57, 0.18, 45.19], [1.15, 1.6, 43.47], [2.57, 0.19, 41.68], [1.15, 1.6, 39.89], [2.57, 0.18, 38.1], [1.13, 1.61, 36.3], [2.6, 0.18, 34.56], [1.45, 1.48, 32.6], [5.4, 5.84, 45.19], [3.98, 7.26, 43.47], [5.4, 5.85, 41.68], [3.98, 7.26, 39.89], [5.4, 5.85, 38.1], [3.98, 7.25, 36.31], [5.39, 5.85, 34.56], [4.12, 7.36, 32.72], [8.23, 5.84, 45.19], [6.81, 7.26, 43.47], [8.23, 5.85, 41.68], [6.81, 7.26, 39.89], [8.23, 5.85, 38.1], [6.85, 7.26, 36.31], [8.24, 5.85, 34.51], [6.77, 7.29, 32.76], [2.57, 5.84, 45.19], [1.15, 7.26, 43.47], [2.57, 5.85, 41.68], [1.15, 7.26, 39.89], [2.57, 5.85, 38.1], [1.15, 7.24, 36.3], [2.56, 5.87, 34.45], [1.08, 7.41, 32.54]], "relaxed_positions_A": [[7.37, 2.92, 6.65], [1.12, 2.93, 6.65], [3.05, 8.48, 8.01], [5.44, 8.48, 8.0], [4.24, 5.4, 8.3], [4.24, 3.11, 8.39], [2.17, 6.41, 8.9], [6.36, 2.11, 8.79], [6.32, 6.41, 8.9], [2.13, 2.11, 8.79], [8.49, 7.28, 9.61], [8.49, 1.24, 9.61], [1.26, 4.26, 9.62], [7.23, 4.26, 9.62], [3.0, 7.23, 10.93], [5.48, 1.28, 10.92], [5.49, 7.22, 10.93], [3.01, 1.28, 10.92], [7.21, 4.24, 12.11], [1.28, 4.24, 12.11], [0.0, 1.23, 12.19], [0.0, 7.26, 12.19], [6.37, 2.12, 13.02], [2.12, 6.37, 13.02], [2.12, 2.12, 13.02], [6.37, 6.37, 13.02], [4.25, 3.01, 13.85], [4.25, 5.48, 13.85], [5.54, 0.0, 13.91], [2.95, 0.0, 13.91], [7.26, 2.95, 15.14], [1.23, 5.54, 15.14], [1.23, 2.95, 15.14], [7.26, 5.54, 15.14], [2.95, 0.0, 16.38], [5.54, 0.0, 16.38], [4.25, 5.48, 16.44], [4.25, 3.01, 16.44], [2.12, 6.37, 17.27], [6.37, 2.12, 17.27], [6.37, 6.37, 17.27], [2.12, 2.12, 17.27], [0.0, 7.26, 18.1], [0.0, 1.23, 18.1], [1.29, 4.25, 18.16], [7.2, 4.25, 18.16], [3.01, 7.2, 19.39], [5.48, 1.29, 19.39], [5.48, 7.2, 19.39], [3.01, 1.29, 19.39], [7.2, 4.25, 20.62], [1.29, 4.25, 20.62], [0.0, 1.23, 20.68], [0.0, 7.26, 20.68], [6.37, 2.12, 21.51], [2.12, 6.37, 21.51], [2.12, 2.12, 21.51], [6.37, 6.37, 21.51], [4.25, 3.01, 22.34], [4.25, 5.48, 22.34], [5.54, 0.0, 22.4], [2.95, 8.49, 22.4], [7.26, 2.95, 23.64], [1.23, 5.54, 23.64], [1.23, 2.95, 23.64], [7.26, 5.54, 23.64], [2.95, 0.0, 24.87], [5.54, 0.0, 24.87], [4.25, 5.48, 24.93], [4.25, 3.01, 24.93], [2.12, 6.37, 25.76], [6.37, 2.12, 25.76], [6.37, 6.37, 25.76], [2.12, 2.12, 25.76], [8.49, 7.26, 26.56], [0.0, 1.22, 26.55], [1.29, 4.25, 26.65], [7.21, 4.24, 26.64], [3.0, 7.2, 27.9], [5.48, 1.29, 27.89], [5.47, 7.19, 27.89], [3.01, 1.3, 27.9], [7.21, 4.23, 29.1], [1.27, 4.25, 29.12], [0.0, 1.22, 29.11], [8.47, 7.26, 29.12], [6.41, 2.09, 29.96], [2.07, 6.4, 29.99], [2.08, 2.11, 29.98], [6.39, 6.37, 29.97], [4.24, 3.06, 30.69], [4.23, 5.5, 30.73], [5.76, 8.48, 31.05], [2.64, 0.03, 31.12], [1.39, 5.11, 32.06], [7.29, 5.15, 32.03], [5.41, 3.01, 45.25], [3.99, 4.42, 43.53], [5.41, 3.01, 41.74], [3.99, 4.43, 39.95], [5.41, 3.01, 38.16], [3.94, 4.49, 36.39], [5.37, 3.03, 34.78], [4.04, 4.37, 32.87], [8.24, 3.01, 45.25], [6.82, 4.42, 43.53], [8.24, 3.01, 41.74], [6.82, 4.43, 39.95], [8.24, 3.01, 38.16], [6.88, 4.43, 36.36], [8.21, 2.95, 34.4], [6.19, 3.05, 32.38], [2.58, 3.01, 45.25], [1.16, 4.42, 43.53], [2.58, 3.01, 41.74], [1.16, 4.43, 39.95], [2.57, 3.01, 38.16], [1.12, 4.42, 36.34], [2.53, 3.01, 34.63], [0.09, 3.14, 31.54], [5.41, 0.18, 45.25], [3.99, 1.59, 43.53], [5.41, 0.18, 41.74], [3.99, 1.59, 39.95], [5.41, 0.18, 38.16], [3.95, 1.56, 36.41], [5.46, 0.23, 34.64], [4.04, 1.7, 32.81], [8.24, 0.18, 45.25], [6.82, 1.59, 43.53], [8.24, 0.18, 41.74], [6.82, 1.59, 39.95], [8.24, 0.18, 38.16], [6.88, 1.61, 36.39], [8.29, 0.18, 34.61], [7.59, 1.05, 32.25], [2.58, 0.18, 45.25], [1.16, 1.59, 43.53], [2.58, 0.18, 41.74], [1.16, 1.59, 39.95], [2.57, 0.18, 38.16], [1.14, 1.61, 36.37], [2.62, 0.16, 34.59], [1.45, 1.49, 32.68], [5.41, 5.84, 45.25], [3.99, 7.25, 43.53], [5.41, 5.84, 41.74], [3.99, 7.26, 39.95], [5.41, 5.84, 38.16], [3.98, 7.24, 36.36], [5.39, 5.86, 34.58], [4.17, 7.46, 32.7], [8.24, 5.84, 45.25], [6.82, 7.25, 43.53], [8.24, 5.84, 41.74], [6.82, 7.26, 39.95], [8.24, 5.84, 38.16], [6.84, 7.25, 36.38], [8.24, 5.82, 34.58], [6.84, 7.31, 32.82], [2.58, 5.84, 45.25], [1.16, 7.25, 43.53], [2.58, 5.84, 41.74], [1.16, 7.26, 39.95], [2.57, 5.84, 38.16], [1.18, 7.23, 36.37], [2.57, 5.85, 34.47], [0.94, 7.45, 32.54]], "largest_force_eV_per_A": 0.022}, "notes_on_the_results": {"known_limit": "Against measurements of liquid metals on crystals with a gap, this method's works of separation did worse than predicting no change. They are those of ideal, clean faces, and can be many times the measured ones, above all on diamond, SiC and nitrides. ", "warnings": ["Alone, the slab of IrAs₃ has states deep in its gap, as a face that isn't fully reconstructed does. Its bare levels, the dipole and the work may therefore be far from a real surface's, and so may the line-up where the crystals hardly bond.", "The Fermi level has reached r²SCAN's own valence band, whose carriers hold it back, so the barriers are less sure. The edges are read just behind the relaxed atoms.", "A negative barrier's size isn't reliable, since the edges were corrected after the charge had settled, and the k-mesh misses the band's extremum. It means that there is little or no barrier, and that the other is about the gap.", "The joined cell has rearranged, moving an atom of Cu in CuAu by 2.1 Å, and another search could end elsewhere.", "The crystals have begun to react or mix, and the values include that. These atoms have lost at least half of their shortest bonds to their own crystal, and are bonded to the other: 1 Cu of CuAu (from Au to As).", "Alone, the slab of IrAs₃ has rearranged, moving an atom of As by 1.4 Å. Its bare levels are that slab's, and the work is measured against it.", "The calculated cell of CuAu differs in shape from its measured one by over 5%, so the fit and the strains may not be the real crystal's."]}, "run_times": ["structure search with the learned potential PET-MAD and D3 (168 atoms): 504 s on 16 vCPUs (AMD EPYC).", "r²SCAN+rVV10 potentials and edges of a bulk crystal in our DFT code (16 atoms): 7 s on 16 vCPUs (AMD EPYC).", "HSE06 band edges of a bulk crystal in our DFT code (16 atoms): 31 s on 16 vCPUs (AMD EPYC).", "r²SCAN+rVV10 relaxation of a slab in our DFT code, 5 runs (72 to 168 atoms): 75 to 1,621 s each on 16 vCPUs (AMD EPYC, Intel Xeon).", "r²SCAN+rVV10 single point of a slab in our DFT code, 2 runs (168 atoms): 661 to 716 s each on 60 vCPUs (Intel Xeon).", "r²SCAN+rVV10 single point of a slab in our DFT code, 3 runs (72 to 96 atoms): 156 to 331 s each on 16 vCPUs (Intel Xeon)."]}